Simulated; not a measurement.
{"formula": "MgHg2Cd2Se5", "space_group": "I-4m2", "property": "piezoelectric response", "method": {"name": "r²SCAN+rVV10, from the Berry phases and stresses of strained cells, the Born charges and the vibrations at Γ, at 0 K, with the response to a field in r²SCAN", "program": "dft", "known_error": "In our tests of r²SCAN on three crystals like wurtzite, d₃₃ was 2 to 20% from the measured one, and a soft crystal's coefficients, or those whose electrons' and atoms' parts largely cancel, can be much further off."}, "notes": ["The coefficients are the independent ones of one domain, in Voigt's notation, with x along a and y in the plane of a and b. e is for a held strain, and d for a free crystal.", "The values leave out spin–orbit coupling.", "The remaining notes are on the crystal's structure and ground state.", "Without spin–orbit coupling, a narrow gap in r²SCAN+rVV10 of a compound of Sb, Te, Hg or Tl can be too wide as well as too narrow."], "caution": "Some of these results are doubtful; see the notes after them.", "values": {"largest_longitudinal_e_C_per_m2": 0.35, "largest_longitudinal_d_pC_per_N": 8.2, "largest_shear_d_pC_per_N": 14.7, "size_of_hydrostatic_d_pC_per_N": 0.0, "largest_longitudinal_g_mV_m_per_N": 65.5, "largest_thickness_coupling_k2_percent": 1.2, "largest_shear_thickness_coupling_k2_percent": 3.4, "largest_clamped_film_e31f_C_per_m2": 0.35, "largest_harvesting_figure_GPa": 1.0, "e_C_per_m2": {"e15": -0.31, "e31": -0.28}, "d_pC_per_N": {"d15": -14.7, "d31": -6.5}, "elastic_constants_GPa": {"C11": 77.2, "C12": 34.8, "C13": 48.0, "C33": 62.0, "C44": 21.1, "C66": 7.9}}, "structure": {"cell": {"a": 4.307, "c": 30.347}, "sites": [["Mg", "2a", 0, 0, 0], ["Hg", "4e", 0, 0, 0.1987], ["Cd", "4e", 0, 0, 0.403], ["Se", "2c", 0, 0.5, 0.25], ["Se", "4f", 0, 0.5, 0.0463], ["Se", "4f", 0, 0.5, 0.6473]], "relaxed_in": "r²SCAN+rVV10", "starting_structure": "a calculated one, made by putting other elements into a structure from the Materials Project or the Crystallography Open Database and relaxing it with the learned potential PET-OMat"}, "ground_state": {"method": "r²SCAN+rVV10", "program": "dft", "energy_above_hull_meV_per_atom": 19, "magnetic_order": "none"}, "notes_on_the_results": {"notes": ["The longitudinal e is largest in size along (x, y, z) = (0.82, 0.00, 0.58), at −0.35 C/m². Of that, +0.84 comes from the electrons with the atoms held, and −1.19 from the atoms' shifts.", "A plate's most nearly longitudinal thickness vibration has a coupling k² of up to 1.2%, with the plate's normal along (x, y, z) = (0.80, 0.00, 0.60). Along it, the static permittivity with the cell held is 13.6, and the stiffness against stretching is 81 GPa. A shear thickness vibration's k² is up to 3.4%, with the normal along (x, y, z) = (0.48, 0.48, 0.73). Its motion is along (x, y, z) = (0.71, −0.71, 0.00), with an e of 0.29 C/m² in size and a stiffness at zero field of 21.2 GPa. The static permittivity along that normal is 13.1.", "In a film that its substrate holds in the plane, the transverse coefficient e₃₁,f, which is the charge on its faces for a stretch in the plane, is up to 0.35 C/m² in size, with the film's normal along (x, y, z) = (0.81, 0.00, 0.59). With that normal, e₃₁,f is +0.35 C/m² for a stretch along (x, y, z) = (−0.59, 0.00, 0.81), against +0.33 for one across that. Of the +0.35, −0.84 comes from the electrons with the atoms held, and +1.19 from the atoms' shifts, to which the vibration at 136 cm⁻¹ (77% Se and 20% Hg, by kinetic energy) gives +0.62. The harvesting figure e₃₁,f²/ε is up to 1.0 GPa, with the normal along (x, y, z) = (0.80, 0.00, 0.60), where the film's relative permittivity is 13.8.", "In size, the largest longitudinal d is 8.2 pC/N, along (x, y, z) = (0.82, 0.00, 0.58). The largest voltage coefficient g of a plate with electrodes on its faces, which is d over the free crystal's permittivity, both along its normal, is 65.5 mV m/N, along (x, y, z) = (0.79, 0.00, 0.61). The largest shear coefficient of any cut is 14.7 pC/N in size, with the field along a, and the shear in a plane that contains the field. The crystal isn't polar, so an equal pressure on all sides gives no polarisation.", "The lowest vibration at Γ, at 13 cm⁻¹, is too near zero to tell whether the crystal would distort."]}, "run_times": {"this_property": ["r²SCAN+rVV10 finite-difference Γ-point phonons with their ground state (10 atoms, 144 k-points): 4.9 min on 16 vCPUs (AMD EPYC).", "r²SCAN DFPT permittivity and Born charges with their ground state (10 atoms, 144 k-points, 432-point k-mesh for the field's response in a reduced basis): 5.0 min on 16 vCPUs (AMD EPYC).", "r²SCAN DFPT permittivity and Born charges with their ground state (10 atoms, 675 k-points, 3,168-point k-mesh for the field's response in a reduced basis): 44 min on 32 vCPUs (Intel Xeon).", "r²SCAN+rVV10 single point with Berry-phase polarisation, 5 runs (10 atoms, 11×11×11 k-mesh): 2.4 to 5.3 min each on 16 vCPUs (AMD EPYC), summing to 19 min.", "Together these used 31 vCPU-hours."]}}